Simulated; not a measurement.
{"formula": "CeAl2", "space_group": "Fd-3m", "property": "stiffness", "units": {"bulk modulus": "GPa", "isotropic shear modulus": "GPa", "isotropic Young's modulus": "GPa", "elastic constant C₁₁": "GPa", "elastic constant C₁₂": "GPa", "elastic constant C₁₃": "GPa", "elastic constant C₃₃": "GPa", "elastic constant C₄₄": "GPa", "elastic constant C₆₆": "GPa"}, "notes": ["The starting structure is a measured one from the Crystallography Open Database, with 6 atoms in the primitive cell.", "Each ground state has the lowest of a few collinear magnetic orders, which needn't be the real crystal's.", "A method without structure_from relaxed the crystal itself. Its time sums all of its runs on this crystal, with any search of magnetic orders. A method with structure_from starts from that ground state, whose runs its time leaves out, and so does one with relaxed_again_from, which then relaxes the crystal by its own method. Runs on elements and free atoms, which many crystals share, are mostly left out too. Machines differ, so like runs' times can differ severalfold. K-points are counted before symmetry."], "calculated": {"learned potentials": [{"method": "PET-OMat, Reuss's bound at 300 K, on a structure that the potential relaxed and DFT didn't", "program": "the learned potential PET-OMat", "relaxed_again_from": "r²SCAN", "calculation": "quasi-harmonic phonons in a learned potential", "values": {"bulk modulus": 66.9}, "details": {"bulk modulus": "and 69.7 at 0 K without vibrations"}, "vCPU_hours": 0.064, "longest_run": "The learned potential PET-OMat, relaxation, and quasi-harmonic phonons in supercells (6-atom unit cell): 48 s on 4 vCPUs (AMD EPYC)"}], "the local density approximation": [{"method": "LDA", "program": "our DFT code", "structure_from": "LDA", "calculation": "small strains", "magnetic_order_of_its_ground_state": "ferromagnetic", "values": {"bulk modulus": 81.6, "isotropic shear modulus": 45.3, "isotropic Young's modulus": 115, "isotropic Poisson's ratio": 0.266, "elastic constant C₁₁": 175, "elastic constant C₁₂": 34.9, "elastic constant C₁₃": 34.9, "elastic constant C₃₃": 175, "elastic constant C₄₄": 33.5, "elastic constant C₆₆": 33.5}, "vCPU_hours": 0.76, "longest_run": "Our DFT code, LDA relaxation in a fixed cell for the elastic constants (6 atoms, 12×12×12 k-mesh, spin-polarised, 3 steps): 2.1 min on 16 vCPUs (Intel Xeon)"}], "GGAs": [{"method": "AM05", "program": "VASP 6.6.1", "structure_from": "AM05", "calculation": "small strains", "magnetic_order_of_its_ground_state": "ferromagnetic", "values": {"bulk modulus": 78.1, "isotropic shear modulus": 52.9, "isotropic Young's modulus": 130, "isotropic Poisson's ratio": 0.223, "elastic constant C₁₁": 173, "elastic constant C₁₂": 30.5, "elastic constant C₁₃": 30.5, "elastic constant C₃₃": 173, "elastic constant C₄₄": 43.3, "elastic constant C₆₆": 43.3}}, {"method": "BLYP", "program": "our DFT code", "structure_from": "BLYP", "calculation": "small strains", "magnetic_order_of_its_ground_state": "ferromagnetic", "values": {"bulk modulus": 57.1, "isotropic shear modulus": 36.9, "isotropic Young's modulus": 91.1, "isotropic Poisson's ratio": 0.234, "elastic constant C₁₁": 111, "elastic constant C₁₂": 30.1, "elastic constant C₁₃": 30.1, "elastic constant C₃₃": 111, "elastic constant C₄₄": 34.7, "elastic constant C₆₆": 34.7}, "vCPU_hours": 1.5, "longest_run": "Our DFT code, BLYP relaxation in a fixed cell for the elastic constants (6 atoms, 12×12×12 k-mesh, spin-polarised, 3 steps): 2.5 min on 16 vCPUs (Intel Xeon)"}, {"method": "PBE", "program": "our DFT code", "structure_from": "PBE", "calculation": "small strains", "magnetic_order_of_its_ground_state": "ferromagnetic", "values": {"bulk modulus": 72.4, "isotropic shear modulus": 49.6, "isotropic Young's modulus": 121, "isotropic Poisson's ratio": 0.221, "elastic constant C₁₁": 155, "elastic constant C₁₂": 30.9, "elastic constant C₁₃": 30.9, "elastic constant C₃₃": 155, "elastic constant C₄₄": 42.6, "elastic constant C₆₆": 42.6}, "vCPU_hours": 1.1, "longest_run": "Our DFT code, PBE relaxation in a fixed cell for the elastic constants (6 atoms, 12×12×12 k-mesh, spin-polarised, 3 steps): 1.9 min on 16 vCPUs (Intel Xeon)"}, {"method": "PBEsol", "program": "our DFT code", "structure_from": "PBEsol", "calculation": "small strains", "magnetic_order_of_its_ground_state": "ferromagnetic", "values": {"bulk modulus": 77.9, "isotropic shear modulus": 49.9, "isotropic Young's modulus": 123, "isotropic Poisson's ratio": 0.236, "elastic constant C₁₁": 169, "elastic constant C₁₂": 32.4, "elastic constant C₁₃": 32.4, "elastic constant C₃₃": 169, "elastic constant C₄₄": 40.4, "elastic constant C₆₆": 40.4}, "vCPU_hours": 0.67, "longest_run": "Our DFT code, PBEsol relaxation in a fixed cell for the elastic constants (6 atoms, 12×12×12 k-mesh, spin-polarised, 3 steps): 1.9 min on 16 vCPUs (Intel Xeon)"}, {"method": "PBEsol, Reuss's bound at 300 K, on the crystal relaxed again in that", "program": "Our DFT code; the learned potential PET-OMat", "relaxed_again_from": "r²SCAN", "calculation": "quasi-harmonic phonons", "magnetic_order_of_its_ground_state": "ferromagnetic", "notes": ["Learned potentials only chose its wavevectors and screened its stability."], "values": {"bulk modulus": 72.6}, "details": {"bulk modulus": "and 75.3 at 0 K without vibrations"}, "vCPU_hours": 9.6, "longest_run": "Our DFT code, PBEsol single point (12 atoms, 108 k-points, spin-polarised): 1.8 min on 16 vCPUs (AMD EPYC)"}, {"method": "revPBE", "program": "our DFT code", "structure_from": "revPBE", "calculation": "small strains", "magnetic_order_of_its_ground_state": "ferromagnetic", "values": {"bulk modulus": 69.1, "isotropic shear modulus": 48.8, "isotropic Young's modulus": 118, "isotropic Poisson's ratio": 0.214, "elastic constant C₁₁": 148, "elastic constant C₁₂": 29.9, "elastic constant C₁₃": 29.9, "elastic constant C₃₃": 148, "elastic constant C₄₄": 43.0, "elastic constant C₆₆": 43.0}, "vCPU_hours": 0.74, "longest_run": "Our DFT code, revPBE relaxation in a fixed cell for the elastic constants (6 atoms, 12×12×12 k-mesh, spin-polarised, 3 steps): 2.1 min on 16 vCPUs (Intel Xeon)"}, {"method": "RPBE", "program": "our DFT code", "structure_from": "RPBE", "calculation": "small strains", "magnetic_order_of_its_ground_state": "ferromagnetic", "values": {"bulk modulus": 67.7, "isotropic shear modulus": 48.2, "isotropic Young's modulus": 117, "isotropic Poisson's ratio": 0.212, "elastic constant C₁₁": 144, "elastic constant C₁₂": 29.6, "elastic constant C₁₃": 29.6, "elastic constant C₃₃": 144, "elastic constant C₄₄": 43.1, "elastic constant C₆₆": 43.1}, "vCPU_hours": 1.3, "longest_run": "Our DFT code, RPBE relaxation in a fixed cell for the elastic constants (6 atoms, 12×12×12 k-mesh, spin-polarised, 3 steps): 4.1 min on 16 vCPUs (Intel Xeon)"}], "GGAs with dispersion forces": [{"method": "optB86b-vdW", "program": "VASP 6.6.1", "structure_from": "optB86b-vdW", "calculation": "small strains", "magnetic_order_of_its_ground_state": "ferromagnetic", "values": {"bulk modulus": 74.8, "isotropic shear modulus": 49.0, "isotropic Young's modulus": 121, "isotropic Poisson's ratio": 0.231, "elastic constant C₁₁": 160, "elastic constant C₁₂": 32.2, "elastic constant C₁₃": 32.2, "elastic constant C₃₃": 160, "elastic constant C₄₄": 41.0, "elastic constant C₆₆": 41.0}}, {"method": "optB88-vdW", "program": "VASP 6.6.1", "structure_from": "optB88-vdW", "calculation": "small strains", "magnetic_order_of_its_ground_state": "ferromagnetic", "values": {"bulk modulus": 69.9, "isotropic shear modulus": 44.1, "isotropic Young's modulus": 109, "isotropic Poisson's ratio": 0.239, "elastic constant C₁₁": 143, "elastic constant C₁₂": 33.4, "elastic constant C₁₃": 33.4, "elastic constant C₃₃": 143, "elastic constant C₄₄": 38.2, "elastic constant C₆₆": 38.2}}, {"method": "PBE+D3", "program": "our DFT code", "structure_from": "PBE+D3", "calculation": "small strains", "magnetic_order_of_its_ground_state": "ferromagnetic", "values": {"bulk modulus": 78.2, "isotropic shear modulus": 52.2, "isotropic Young's modulus": 128, "isotropic Poisson's ratio": 0.227, "elastic constant C₁₁": 170, "elastic constant C₁₂": 32.3, "elastic constant C₁₃": 32.3, "elastic constant C₃₃": 170, "elastic constant C₄₄": 43.3, "elastic constant C₆₆": 43.3}, "vCPU_hours": 1.0, "longest_run": "Our DFT code, PBE+D3 relaxation in a fixed cell for the elastic constants (6 atoms, 12×12×12 k-mesh, spin-polarised, 3 steps): 2.2 min on 16 vCPUs (Intel Xeon)"}, {"method": "rev-vdW-DF2", "program": "VASP 6.6.1", "structure_from": "rev-vdW-DF2", "calculation": "small strains", "magnetic_order_of_its_ground_state": "ferromagnetic", "values": {"bulk modulus": 74.0, "isotropic shear modulus": 48.6, "isotropic Young's modulus": 120, "isotropic Poisson's ratio": 0.231, "elastic constant C₁₁": 158, "elastic constant C₁₂": 31.8, "elastic constant C₁₃": 31.8, "elastic constant C₃₃": 158, "elastic constant C₄₄": 40.6, "elastic constant C₆₆": 40.6}}, {"method": "revPBE+D3", "program": "our DFT code", "structure_from": "revPBE+D3", "calculation": "small strains", "magnetic_order_of_its_ground_state": "ferromagnetic", "values": {"bulk modulus": 79.8, "isotropic shear modulus": 53.9, "isotropic Young's modulus": 132, "isotropic Poisson's ratio": 0.224, "elastic constant C₁₁": 176, "elastic constant C₁₂": 31.7, "elastic constant C₁₃": 31.7, "elastic constant C₃₃": 176, "elastic constant C₄₄": 44.3, "elastic constant C₆₆": 44.3}, "vCPU_hours": 0.91, "longest_run": "Our DFT code, revPBE+D3 relaxation in a fixed cell for the elastic constants (6 atoms, 12×12×12 k-mesh, spin-polarised, 3 steps): 95 s on 16 vCPUs (Intel Xeon)"}, {"method": "rVV10", "program": "VASP 6.6.1", "structure_from": "rVV10", "calculation": "small strains", "magnetic_order_of_its_ground_state": "ferromagnetic", "values": {"bulk modulus": 70.2, "isotropic shear modulus": 48.9, "isotropic Young's modulus": 119, "isotropic Poisson's ratio": 0.217, "elastic constant C₁₁": 144, "elastic constant C₁₂": 33.5, "elastic constant C₁₃": 33.5, "elastic constant C₃₃": 144, "elastic constant C₄₄": 45.2, "elastic constant C₆₆": 45.2}}, {"method": "vdW-DF-cx", "program": "VASP 6.6.1", "structure_from": "vdW-DF-cx", "calculation": "small strains", "magnetic_order_of_its_ground_state": "ferromagnetic", "values": {"bulk modulus": 76.4, "isotropic shear modulus": 50.0, "isotropic Young's modulus": 123, "isotropic Poisson's ratio": 0.231, "elastic constant C₁₁": 165, "elastic constant C₁₂": 32.1, "elastic constant C₁₃": 32.1, "elastic constant C₃₃": 165, "elastic constant C₄₄": 41.3, "elastic constant C₆₆": 41.3}}, {"method": "vdW-DF3-opt2", "program": "VASP 6.6.1", "structure_from": "vdW-DF3-opt2", "calculation": "small strains", "magnetic_order_of_its_ground_state": "ferromagnetic", "values": {"bulk modulus": 74.8, "isotropic shear modulus": 48.4, "isotropic Young's modulus": 120, "isotropic Poisson's ratio": 0.234, "elastic constant C₁₁": 160, "elastic constant C₁₂": 32.2, "elastic constant C₁₃": 32.2, "elastic constant C₃₃": 160, "elastic constant C₄₄": 40.2, "elastic constant C₆₆": 40.2}}], "meta-GGAs": []}, "without_a_value": [{"methods": ["AFQMC on the volume, on r²SCAN in our DFT code"], "why": "Our set-up doesn't run it: As it's set up here, AFQMC walks closed shells at one k-point, so it takes only an insulator without moments, and this crystal isn't one."}, {"methods": ["small strains, on r²SCAN in our DFT code", "small strains, on r²SCAN+rVV10 in our DFT code", "small strains, on r²SCAN+D3 in our DFT code", "small strains, on r²SCAN+D4 in our DFT code", "small strains, on MS2 in VASP"], "why": "It ran, and gave no value of this that we count. Its report says: Stiffness: no reliable result. The energy jumps in a strained cell, as it does where the electrons end in another state, so the stresses give no reliable elastic constants."}, {"methods": ["small strains, on BEEF-vdW in VASP"], "why": "It ran, and gave no value of this that we count. Its report says: Stiffness: no reliable result. A strained cell lies 2.1 meV per atom lower than it would if its stress were linear in the strain, so the stresses give no reliable elastic constants. That can happen where a strain lets an open shell's orbitals or spins settle into another state, or where the crystal is near an instability."}, {"methods": ["small strains, on vdW-DF2 in VASP"], "why": "It ran, and gave no value of this that we count. Its report says: Stiffness: no reliable result. A strained cell lies 2.2 meV per atom lower than it would if its stress were linear in the strain, so the stresses give no reliable elastic constants. That can happen where a strain lets an open shell's orbitals or spins settle into another state, or where the crystal is near an instability."}, {"methods": ["small strains, on LAK in VASP"], "why": "It ran, and gave no value of this that we count. Its report says: Stiffness: no result. A strained cell's calculation didn't finish."}, {"methods": ["small strains, on r²SCAN in VASP"], "why": "It ran, and gave no value of this that we count. Its report says: Stiffness: no result. This state's structure is not its own minimum, so it has no elastic constants."}, {"methods": ["small strains in HSE06, on HSE06 in our DFT code"], "why": "It ran, and gave no value of this that we count. Its report says: There are no reliable elastic constants in HSE06. The change in r²SCAN's energies between the two k-meshes doesn't fit a stress that is linear in the strain, so it can't correct for the coarse k-mesh."}, {"methods": ["small strains in HSE06, on HSE06+D3 in our DFT code", "small strains in a hybrid, on r²SCAN0 in our DFT code"], "why": "It gave no result. The electrons did not reach self-consistency."}, {"methods": ["small strains in a hybrid, on HSEsol in our DFT code"], "why": "It ran, and gave no value of this that we count. Its report says: There are no reliable elastic constants in HSEsol. A strained cell lies 0.9 meV per atom higher than it would if its stress were linear in the strain, so the stresses give no reliable elastic constants. That can happen where a strain lets an open shell's orbitals or spins settle into another state, or where the crystal is near an instability."}, {"methods": ["small strains in a hybrid, on PBE0 in our DFT code"], "why": "It ran, and gave no value of this that we count. Its report says: There are no reliable elastic constants in PBE0. A strained cell lies 1.3 meV per atom lower than it would if its stress were linear in the strain, so the stresses give no reliable elastic constants. That can happen where a strain lets an open shell's orbitals or spins settle into another state, or where the crystal is near an instability."}, {"methods": ["small strains in a hybrid, on B3LYP in our DFT code"], "why": "It ran, and gave no value of this that we count. Its report says: There are no reliable elastic constants in B3LYP. The change in r²SCAN's energies between the two k-meshes doesn't fit a stress that is linear in the strain, so it can't correct for the coarse k-mesh."}, {"methods": ["small strains in a hybrid, on r²SCANh in our DFT code"], "why": "It ran, and gave no value of this that we count. Its report says: There are no reliable elastic constants in r²SCANh. The change in r²SCAN's energies between the two k-meshes doesn't fit a stress that is linear in the strain, so it can't correct for the coarse k-mesh."}, {"methods": ["quasi-harmonic phonons (functional: r2SCAN), on r²SCAN in our DFT code"], "why": "It ran, and gave no value of this that we count."}, {"methods": ["quasi-harmonic phonons in a learned potential (potential: PET-MAD), on r²SCAN in our DFT code"]}, {"methods": ["quasi-harmonic phonons in a learned potential (potential: PET-OMAD), on r²SCAN in our DFT code"]}, {"methods": ["small strains, on SCAN in VASP"], "why": "It ran, and gave no value of this that we count. Its report says: Stiffness: no reliable result. A strained cell lies 0.9 meV per atom lower than it would if its stress were linear in the strain, so the stresses give no reliable elastic constants. That can happen where a strain lets an open shell's orbitals or spins settle into another state, or where the crystal is near an instability."}, {"methods": ["the RPA on the bulk modulus, on r²SCAN in our DFT code"], "why": "Our set-up doesn't run it: As it's set up here, it takes no magnet with little or no gap. In our tests two programs' moduli differed by 10% for Ni and for FePt, and by 20% for Fe. That goes by its ground state in r²SCAN, and not by the real crystal."}, {"methods": ["small strains, on revTPSS in VASP"], "why": "It ran, and gave no value of this that we count. Its report says: Stiffness: no reliable result. A strained cell lies 0.7 meV per atom lower than it would if its stress were linear in the strain, so the stresses give no reliable elastic constants. That can happen where a strain lets an open shell's orbitals or spins settle into another state, or where the crystal is near an instability."}, {"methods": ["small strains, on OFR2 in VASP"], "why": "Our set-up doesn't run it: It has no ground state to start from. The electrons did not reach self-consistency."}]}